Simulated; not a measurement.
{"formula": "SrCdCo2F8", "space_group": "Cmmm", "property": "Bader charges", "method": {"name": "r²SCAN+U (U = 2.3 eV on Co), with Bader's analysis of the density", "program": "our DFT code", "known_error": "In our tests on over 100 crystals, our DFT code's and VASP's mean charges of an element differed by 0.01 e in the median, and by about 0.3 e at most, in perchlorates, where our DFT code's match a calculation with all the electrons."}, "notes": ["A Bader charge is not an oxidation state: in a salt it's usually smaller, and in an alloy it also counts how the atoms share the space.", "Our own script averages the atoms' charges, and gives any maximum of the density on a bond between two like atoms of a non-metal or metalloid to those atoms.", "The remaining notes are on the crystal's structure and ground state.", "In our tests on five chlorides and bromides, the gap in r²SCAN with a U was up to 1.5 eV too narrow. We have tested no fluoride, whose gap may be several eV too narrow.", "r²SCAN+U can choose the wrong magnetic order, or give one to a crystal that really has none."], "values": {"mean_charges_e": {"Sr": 1.72, "Cd": 1.51, "Co": 1.56, "F": -0.79}, "mean_basin_volumes_Å3": {"Sr": 16.5, "Cd": 14.3, "Co": 10.0, "F": 15.1}}, "structure": {"cell": {"a": 7.069, "b": 7.163, "c": 6.79}, "sites": [["Sr", "2a", 0, 0, 0], ["Cd", "2d", 0, 0, 0.5], ["Co", "4l", 0, 0.5, 0.2564], ["F", "4i", 0, 0.33, 0], ["F", "4j", 0, 0.317, 0.5], ["F", "8o", 0.2183, 0, 0.2654]], "relaxed_in": "r²SCAN+U (U = 2.3 eV on Co)", "starting_structure": "a calculated one from the Alexandria database"}, "ground_state": {"method": "r²SCAN+U", "program": "our DFT code", "energy_above_hull_meV_per_atom": 82, "magnetic_order": "antiferromagnetic"}, "run_times": {"this_property": ["Our DFT code, r²SCAN+U single point with Bader charges (12 atoms, 216 k-points, spin-polarised): 1.9 min on 4 vCPUs (Intel Xeon)."]}}